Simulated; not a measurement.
{"title": "the first reaction of F₂ near the Si–Si back bond of (*Si)₃SiBr, on Si(111), with one Br on each top Si atom", "sort": "an etchant's first reaction at a bond", "process": "chemical etching, by neutral molecules or atoms in a vacuum, with no ions, light or solvent", "equation": "the surface + F₂(g) → F (on a further Si48) + F (on its neighbour Si45), with the surface's Si45–Si48 parted", "notation": "A star marks an atom that is bound to the rest of the solid, a dot a dangling bond, and (g) one molecule or atom in the gas.", "surface": "Si(111), with one Br on each top Si atom. It was made from the H-ended face, with Br in place of each H.", "molecules": ["F₂, fluorine"], "method": {"slab": "The slab was cut from the bulk crystal, with 3 bilayers and an H-capped back. The lowest bilayer and its H are held. For this record DFT relaxed all but the 27 held atoms of the slab's 72 (Si₅₄H₉Br₉), in a periodic cell of 11.53 by 11.53 Å at 120° (1.15 nm²) that is 27.5 Å high. The cell's sides and the held atoms' places were set beforehand, with our DFT code, another plane-wave PAW code.", "dft": "Plane-wave PAW DFT in VASP 6.6.1, with a cutoff of 500 eV, a 2×2 mesh of k-points shifted from Γ by 0.5 and 0.5 of a step, Gaussian smearing of 0.01 eV and a dipole correction. Each gas is one molecule in a box, at the same cutoff. The PAW datasets are VASP's Br_GW, F_GW_new, H_GW and Si, whose projectors are applied in real space on slabs. Structures were converged on r²SCAN+rVV10's own forces, to 0.03 eV/Å unless a doubt says otherwise, by our optimiser, in which a learned potential only chooses the next point. Each energy is then a single point from a fresh start, with its total moment held at a whole number. Where a closed shell on a slab had orbitals that polarise easily, or a narrow gap, a start with opposed moments was tried too, and a triplet if that won, if the gap was narrow or, in r²SCAN+rVV10, if one atom had filled and empty levels close together. A molecule with a small gap was tried at other total moments. Other methods began from r²SCAN+rVV10's moments, and on a slab kept an open shell's total. The lowest state is given, and that search can miss a lower one. The values in HSE06-D3(BJ), rev-vdW-DF2 and RPBE are such single points on r²SCAN+rVV10's structures, and not those methods' own minima or saddles. RPBE has no dispersion term, so can put a state that dispersion binds, as it does a large adsorbed molecule, far too high. The values on a finer k-mesh are single points on the same structures. Short launches in RPBE start each run, seed its spins, and print the charges of r²SCAN+rVV10's orbitals, which they then hold still. Their energies and forces, of which VASP can warn, aren't used. HSE06's exact exchange is on VASP's coarser grid (PRECFOCK = Fast), which by an estimate puts about 1% of such cases off by 0.02 to 0.05 eV, or over 10% of a small value.", "search": "Paths were searched with the potential PET-MAD (PET-MAD-S 1.6, learned from r²SCAN without spin), with D3(BJ) added. From 7 choices of reacting atoms it relaxed 105 poses with the bonds half made, tried to climb from 15 of them to saddles, and drove the bonds from 10 other starts, and found 5 paths, repeats included. The choices were of these sorts: end on; side on. 4 of the lowest paths were then tried in DFT. The record gives one that runs downhill from the gas if there is one, and otherwise the lowest, preferring those without side reactions. Each saddle has a negative curvature in DFT, and was followed down on both sides. A lower path, or another reaction altogether, may exist. Any barrier between the gas and the path's start wasn't searched for in DFT. Beside those counts, a second search from 35 new starts, with another learned potential, offered DFT no further path. Paths that begin after some other reaction were refused.", "zero_point_terms": "They are harmonic, from the vibrations of 10 atoms at and around the reacting bonds, with all the others held. DFT's are from central differences of 0.03 Å, which soften the turning of an X–H, so that a free H₂'s or HF's reads up to about 200i cm⁻¹. "}, "known_errors": ["Where 17 saddles from the same search were set against experiments, mostly for small molecules on silicon and metals, r²SCAN+rVV10's energy from the gas was off by 0.38 eV on average (70% of their mean size), and too low in 16. On those molecules ωB97M-V (7%) and CCSD(T) (5%) met our marks. The highest step of one atom's removal didn't predict the measured activation energies of eight whole etches of Si and SiO₂, and missed our mark. Three of those, all by halogens or their atoms, had a stage for which no path to a stable product was found, and the other five were off by 0.8 eV on average (about 80%). These checks, and any counts of repeated searches, are from calculations in our DFT code, another code. The quickest 26 of 28 steps that were searched afresh in both codes had the same sort of outcome, though in one a search found only a part of the path. Their r²SCAN+rVV10 barriers and other energies differed by a mean 0.018 eV (under 2%), and by at most 0.05 eV but for two reaction energies (0.13 and 0.28 eV), whose searches probably found different products. The other 2 weren't compared.", "In a random 44 steps with a whole barrier, a harder search from another seed moved that by a mean 0.04 eV (3%), and lowered no highest saddle by over 0.05 eV, but in two it found only a barrier 0.3 or 0.5 eV (5 or 48%) higher. Of eight with a partial or stray path, it lowered one by 1.05 eV (75% of those barriers' mean). Of 11 with no barrier, it gave a saddle in one. ", "Energies are electronic ones, extrapolated to no smearing, with no zero-point, thermal or entropy terms and no spin–orbit coupling. They hold for this slab and coverage, and the slab's size wasn't varied for this case.", "Only this bond was searched, so the etchant may react more easily at another. "], "doubts": ["Some of these results are doubtful; see the notes after them."], "reacting_bonds": {"mechanism_searched": "A search for the cleavage of just this bond found no path from the whole etchant and surface. So this one asked only for one F–F bond's parting beside it, and the equation tells what followed.", "how_the_search_began": "side on", "bonds_to_break": ["F73–F74"], "pairs_that_the_search_drew_together": ["Si46–F73", "Si45–F74"], "bonds_free_to_break_or_stay": ["Si46–Si45"]}, "outcome": "One saddle was found on the path.", "values": [{"quantity": "barrier", "definition": "The energy of the saddle less that of the path's start. That minimum lies above the reactants apart in HSE06-D3(BJ), so there the rise from the gas is larger.", "eV": {"r²SCAN+rVV10": 0.97, "HSE06-D3(BJ)": 1.47, "rev-vdW-DF2": 0.71, "RPBE": 1.34, "r²SCAN+rVV10 on a finer k-mesh": 0.97}, "agreement": "The slab's 3 methods with dispersion span 0.76 eV, or 78% of r²SCAN+rVV10's value.", "zero_point_term_to_add_eV": {"r²SCAN+rVV10": 0.01}}, {"quantity": "saddle's energy from the gas", "definition": "The energy of the saddle less that of the reactants apart. It's negative where the saddle lies below the gas's level.", "eV": {"r²SCAN+rVV10": 0.82, "HSE06-D3(BJ)": 1.52, "rev-vdW-DF2": 0.5, "RPBE": 1.32, "r²SCAN+rVV10 on a finer k-mesh": 0.82}, "agreement": "The slab's 3 methods with dispersion agree on the sign, and span 1.02 eV, or 124% of r²SCAN+rVV10's value. RPBE, without dispersion, has the same sign as r²SCAN+rVV10.", "zero_point_term_to_add_eV": {"r²SCAN+rVV10": 0.01}}, {"quantity": "reverse barrier", "definition": "The energy of the saddle less that of the path's end.", "eV": {"r²SCAN+rVV10": 6.62, "HSE06-D3(BJ)": 6.97, "rev-vdW-DF2": 5.98, "RPBE": 5.91, "r²SCAN+rVV10 on a finer k-mesh": 6.64}, "agreement": "The slab's 3 methods with dispersion span 0.99 eV, or 15% of r²SCAN+rVV10's value.", "zero_point_term_to_add_eV": {"r²SCAN+rVV10": -0.07}}, {"quantity": "largest rise", "definition": "Each method's own largest rise from one state to a later one, between the reactants and the products, among the states that it calculated. In r²SCAN+rVV10 it's from the path's start to the saddle.", "eV": {"r²SCAN+rVV10": 0.97, "HSE06-D3(BJ)": 1.52, "rev-vdW-DF2": 0.71, "RPBE": 1.34, "r²SCAN+rVV10 on a finer k-mesh": 0.97}, "agreement": "The slab's 3 methods with dispersion span 0.81 eV, or 84% of r²SCAN+rVV10's value.", "zero_point_term_to_add_eV": {"r²SCAN+rVV10": 0.01}}, {"quantity": "adsorption energy", "definition": "The energy of the path's start less that of the reactants apart. It's negative where the gas binds, before it reacts. Only places near the reacting sites were searched.", "eV": {"r²SCAN+rVV10": -0.15, "HSE06-D3(BJ)": 0.05, "rev-vdW-DF2": -0.22, "RPBE": -0.02, "r²SCAN+rVV10 on a finer k-mesh": -0.15}, "agreement": "The slab's 3 methods with dispersion disagree on the sign, and span 0.27 eV, or 180% of r²SCAN+rVV10's value.", "zero_point_term_to_add_eV": {"r²SCAN+rVV10": 0.0}}, {"quantity": "reaction energy", "definition": "The energy of the path's end less that of the reactants apart. It's negative where the step releases energy. The product is the minimum in which this path ends, and may not be the lowest.", "eV": {"r²SCAN+rVV10": -5.8, "HSE06-D3(BJ)": -5.46, "rev-vdW-DF2": -5.48, "RPBE": -4.58, "r²SCAN+rVV10 on a finer k-mesh": -5.82}, "agreement": "The slab's 3 methods with dispersion agree on the sign, and span 0.34 eV, or 6% of r²SCAN+rVV10's value. RPBE, without dispersion, has the same sign as r²SCAN+rVV10.", "zero_point_term_to_add_eV": {"r²SCAN+rVV10": 0.08}}], "rate_constants": {"about": "log₁₀ of rates in s⁻¹ over one saddle at one site, by harmonic transition-state theory. Each takes its method's energies, and r²SCAN+rVV10's quantum vibrations of the atoms that the zero-point terms cover, with those under 50 cm⁻¹ raised to that. The spread is that of the methods with dispersion. It isn't the whole error, since tunnelling, other paths, anharmonic motion and the other atoms' entropy are left out. None is given where a barrier is too low for the theory, or from a molecule that the method binds by under 3kT. They haven't been checked against measurements, and aren't rates of growth or etching.", "tables": [{"of": "From the gas over the saddle. It's for a free site and an ideal gas at 1 Torr, and holds while adsorbed molecules mostly desorb again. None is given where they would mostly fill the site.", "rates": [{"celsius": 25, "log10_per_second": {"r²SCAN+rVV10": -12.0, "HSE06-D3(BJ)": -23.9, "rev-vdW-DF2": -6.7, "RPBE": -20.6}, "spread_in_decades": 17.2}, {"celsius": 250, "log10_per_second": {"r²SCAN+rVV10": -5.9, "HSE06-D3(BJ)": -12.7, "rev-vdW-DF2": -2.9, "RPBE": -10.8}, "spread_in_decades": 9.8}, {"celsius": 600, "log10_per_second": {"r²SCAN+rVV10": -2.5, "HSE06-D3(BJ)": -6.5, "rev-vdW-DF2": -0.7, "RPBE": -5.4}, "spread_in_decades": 5.8}]}, {"of": "From the path's start over the saddle. The molecule can desorb instead, so this doesn't rank gases by how readily they react.", "rates": [{"celsius": 25, "log10_per_second": {"r²SCAN+rVV10": -5.3, "HSE06-D3(BJ)": null, "rev-vdW-DF2": -1.0, "RPBE": null}}, {"celsius": 250, "log10_per_second": {"r²SCAN+rVV10": 1.7, "HSE06-D3(BJ)": null, "rev-vdW-DF2": 4.2, "RPBE": null}}]}, {"of": "Backwards from the path's end over the saddle.", "rates": [{"celsius": 25, "log10_per_second": {"r²SCAN+rVV10": -97.7, "HSE06-D3(BJ)": -103.7, "rev-vdW-DF2": -87.0, "RPBE": -85.7}, "spread_in_decades": 16.7}, {"celsius": 250, "log10_per_second": {"r²SCAN+rVV10": -49.9, "HSE06-D3(BJ)": -53.3, "rev-vdW-DF2": -43.7, "RPBE": -43.0}, "spread_in_decades": 9.6}, {"celsius": 600, "log10_per_second": {"r²SCAN+rVV10": -24.4, "HSE06-D3(BJ)": -26.5, "rev-vdW-DF2": -20.7, "RPBE": -20.3}, "spread_in_decades": 5.8}]}]}, "notes": ["The first search's path had its top at +0.81 eV from the reactants apart in r²SCAN+rVV10, and a saddle at which none of the step's bonds was clearly changing. So the search was repeated from another seed. That gave a path whose saddles and end reach +0.82 eV, and whose end, which may be no minimum or may have reacted further, lies at -5.80 eV. It was less sound or not clearly better, so this record gives the first. The first's end lies at -5.80 eV.", "In HSE06-D3(BJ) the atoms' moments differ much from r²SCAN+rVV10's in the saddle."], "states": {"about": "All of these are r²SCAN+rVV10's, unless a key names another method. An atom's number is its place in the cell, and a bonded neighbour is any atom within about 1.3 times the sum of the covalent radii, which at a saddle can be a mere contact. Energies count from the surface before the step, with any arriving gas far away. An imaginary wavenumber is from DFT's curvature along a direction that the optimiser's model gave, so its size is roughly a lower limit. A slab's gap and edges are those of the whole thin slab at its k-points, surface states and underside included, so they aren't the material's own. Those points omit Γ, so they can overstate even the slab's gap, and serve only to compare states. Where a molecule has no bound empty level, its LUMO is a state of its box. The dipole is the whole cell's, and is positive where its positive end is on top. Bader's charges are left out where their basins were doubtful, and on a slab with covalent bonds between like atoms, where their signs can mislead. Hirshfeld's are on another scale, and are usually several times smaller. ", "in_order": [{"state": "the surface before the step", "is": "a minimum", "lengths_Å": {"Si46–Si45": 2.35}, "bonded_neighbours_Å": {"Si45": "Si46 2.35, Si54 2.35, Si48 2.35, Si30 2.35", "Si46": "Br64 2.22, Si37 2.35, Si45 2.35, Si43 2.35"}, "hirshfeld_charges_e": {"Si45": -0.02, "Si46": 0.07}, "gap_eV": {"r²SCAN+rVV10": 1.28, "HSE06-D3(BJ)": 1.71}, "band_edges_from_the_vacuum_eV": {"r²SCAN+rVV10": {"highest_filled": -5.68, "lowest_empty": -4.4}, "HSE06-D3(BJ)": {"highest_filled": -6.01, "lowest_empty": -4.29}}, "dipole_e_Å": -0.48}, {"state": "the arriving gas", "is": "a molecule of F₂", "lengths_Å": {"F73–F74": 1.4}, "bonded_neighbours_Å": {"F73": "F74 1.40", "F74": "F73 1.40"}, "hirshfeld_charges_e": {"F73": 0.0, "F74": 0.0}, "homo_lumo_gap_eV": {"r²SCAN+rVV10": 4.66, "HSE06-D3(BJ)": 7.13}}, {"state": "the path's start", "is": "a minimum", "energy_eV": -0.15, "lengths_Å": {"F73–F74": 1.46, "Si46–F73": 5.92, "Si45–F74": 5.81, "Si46–Si45": 2.35}, "bonded_neighbours_Å": {"Si45": "Si54 2.35, Si46 2.35, Si48 2.35, Si30 2.35", "Si46": "Br64 2.22, Si37 2.35, Si45 2.35, Si43 2.35", "F73": "F74 1.46", "F74": "F73 1.46"}, "hirshfeld_charges_e": {"Si45": -0.02, "Si46": 0.07, "F73": -0.05, "F74": -0.03}, "gap_eV": {"r²SCAN+rVV10": 0.57, "HSE06-D3(BJ)": 1.46}, "dipole_e_Å": -0.69}, {"state": "the saddle", "is": "a saddle", "energy_eV": 0.82, "lengths_Å": {"F73–F74": 1.76, "Si46–F73": 3.43, "Si45–F74": 3.88, "Si46–Si45": 2.35}, "bonded_neighbours_Å": {"Si45": "Si54 2.35, Si48 2.35, Si46 2.35, Si30 2.39", "Si46": "Br64 2.19, Si43 2.33, Si37 2.34, Si45 2.35", "F73": "none", "F74": "none"}, "hirshfeld_charges_e": {"Si45": 0.0, "Si46": 0.08, "F73": -0.19, "F74": -0.16}, "gap_eV": {"r²SCAN+rVV10": 0.37, "HSE06-D3(BJ)": 0.86}, "dipole_e_Å": -0.65}, {"state": "the path's end", "is": "a minimum", "energy_eV": -5.8, "lengths_Å": {"F73–F74": 2.31, "Si46–F73": 3.4, "Si45–F74": 2.43, "Si46–Si45": 2.33}, "bonded_neighbours_Å": {"Si45": "F73 1.67, Si30 2.30, Si54 2.33, Si46 2.33", "Si46": "Br64 2.22, Si45 2.33, Si37 2.34, Si43 2.34", "F73": "Si45 1.67", "F74": "Si48 1.63"}, "hirshfeld_charges_e": {"Si45": 0.13, "Si46": 0.07, "F73": -0.13, "F74": -0.16}, "gap_eV": {"r²SCAN+rVV10": 1.23, "HSE06-D3(BJ)": 1.68}, "dipole_e_Å": -0.49, "other_bonds_since_the_reactants": "Si45–F73 and Si48–F74 formed, and Si45–Si48 parted"}]}, "structures": {"about": "Positions in Å of the reacting groups and the atoms that hold them, with the vacuum along +z. The minima and saddles are r²SCAN+rVV10's. The slab is periodic in its plane, so two bonded atoms may be printed a cell apart.", "the path's start": "Si30 3.85 2.22 11.41; Si37 5.76 5.55 13.77; Si43 1.92 5.55 13.77; Si45 3.84 2.22 13.76; Si46 3.84 4.44 14.53; Si48 5.76 1.11 14.53; Si54 1.92 1.11 14.53; Br64 3.88 4.44 16.75; F73 5.72 3.23 20.01; F74 6.39 3.64 18.79", "the saddle": "Si30 3.86 2.23 11.48; Si37 5.76 5.56 13.76; Si43 1.91 5.56 13.71; Si45 3.88 2.24 13.87; Si46 3.82 4.50 14.53; Si48 5.80 1.06 14.54; Si54 1.94 1.12 14.57; Br64 3.58 5.04 16.64; F73 4.15 2.42 17.24; F74 5.68 3.28 17.14", "the path's end": "Si30 3.70 2.30 11.20; Si37 5.88 5.48 13.77; Si43 2.01 5.47 13.73; Si45 3.74 2.29 13.50; Si46 3.95 4.38 14.50; Si48 6.26 0.82 15.20; Si54 2.04 1.05 14.50; Br64 3.98 4.29 16.71; F73 5.18 1.47 13.24; F74 4.89 1.62 15.53"}, "notes_on_the_results": {"doubts": ["By the path's end, Si45–Si48 parted too. The search didn't ask for that, and the energies include it.", "At the saddle none of the step's own bonds is clearly forming or breaking: each is either well beyond a bond's length or little changed by the unstable mode, in which F73 moves most. So it's either a very loose saddle or that of another motion on the way, such as a group's turning. Values that rest on it are this path's, and a better path may lie lower."]}, "run_times": ["r²SCAN+rVV10 relaxation in VASP, with the learned potential PET-MAD choosing the steps (72 atoms): 594 s on 16 vCPUs (AMD EPYC).", "r²SCAN+rVV10 single point in VASP, after a rough start in RPBE, 25 runs (72 to 74 atoms): 286 to 8,686 s each on 32 vCPUs (AMD EPYC, Intel Xeon).", "search for the step's paths with the learned potential PET-MAD and D3(BJ), 3 runs (74 atoms): 1,385 to 4,392 s each on 16 vCPUs (AMD EPYC, Intel Xeon).", "starts for a second search with the learned potential PET-MAD and D3(BJ), 3 runs (74 atoms): 114 to 147 s each on 8 vCPUs (AMD EPYC, Intel Xeon).", "searches for saddles and their ends with a learned potential, and not DFT, 3 runs (74 atoms): 67 to 243 s each on one shared H100.", "r²SCAN+rVV10 relaxation in VASP, with the learned potential PET-MAD choosing the steps, 9 runs (72 to 74 atoms): 372 to 1,471 s each on 32 vCPUs (AMD EPYC, Intel Xeon).", "r²SCAN+rVV10 relaxation of a molecule in VASP, with the learned potential PET-MAD choosing the steps (2 atoms): 123 s on 8 vCPUs (AMD EPYC).", "r²SCAN+rVV10 single point of a molecule in VASP, after a rough start in RPBE, 2 runs (2 atoms): 45 to 95 s each on 8 vCPUs (AMD EPYC).", "r²SCAN+rVV10 search for saddles and their ends in VASP, with the learned potential PET-MAD choosing the steps, 3 runs (74 atoms): 16,502 to 28,248 s each on 32 vCPUs (AMD EPYC, Intel Xeon).", "search for the lowest product with the learned potential PET-MAD and D3(BJ) (74 atoms): 214 s on 16 vCPUs (AMD EPYC).", "rev-vdW-DF2 single point of a molecule in VASP, after a rough start in RPBE (2 atoms): 82 s on 8 vCPUs (AMD EPYC).", "RPBE single point of a molecule in VASP, after a rough start in RPBE (2 atoms): 48 s on 8 vCPUs (AMD EPYC).", "HSE06-D3(BJ) single point of a molecule in VASP, after a rough start in RPBE (2 atoms): 30 s on 8 vCPUs (AMD EPYC).", "rev-vdW-DF2 single point in VASP, after a rough start in RPBE, 9 runs (72 to 74 atoms): 190 to 2,346 s each on 16 vCPUs (AMD EPYC, Intel Xeon).", "RPBE single point in VASP, after a rough start in RPBE, 9 runs (72 to 74 atoms): 136 to 2,931 s each on 16 vCPUs (AMD EPYC, Intel Xeon).", "HSE06-D3(BJ) single point in VASP, after a rough start in RPBE, 9 runs (72 to 74 atoms): 1,082 to 33,135 s each on 32 vCPUs (AMD EPYC, Intel Xeon).", "r²SCAN+rVV10 force constants by finite differences in VASP, 10 runs (72 to 74 atoms): 3,415 to 6,189 s each on 32 vCPUs (AMD EPYC, Intel Xeon).", "r²SCAN+rVV10 force constants by finite differences in VASP (2 atoms): 323 s on 8 vCPUs (AMD EPYC).", "search for open lines to the bond with the learned potential PET-MAD and D3(BJ) (74 atoms): 288 s on 16 vCPUs (AMD EPYC).", "search for an intact product with the learned potential PET-MAD and D3(BJ) (74 atoms): 288 s on 16 vCPUs (AMD EPYC)."]}